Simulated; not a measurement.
{"formula": "SrPbI4", "space_group": "P2/m", "property": "effective masses", "method": {"name": "r²SCAN+rVV10 without spin–orbit coupling or phonons, as the bare bands' conductivity masses, averaged over each edge's carriers at 300 K", "program": "The DFT code and BoltzTraP2 26.3.1", "known_error": "Without spin–orbit coupling, masses in compounds of Tl, Pb, Bi, Po or At can be far off, and in our tests on two lead chalcogenides were about four times the measured ones or more."}, "notes": ["The layers lie in the bc plane.", "A carrier's mass is the harmonic mean over directions.", "The distance to the next band is the least at one k-point, among the states within 0.1 eV of the edge.", "Spin–orbit coupling on its heavy atoms can change the masses markedly.", "Coordinates of k are in the reciprocal axes of the conventional cell.", "The remaining notes are on the crystal's structure and ground state.", "Without spin–orbit coupling, the gap in r²SCAN+rVV10 of a halide of Tl or Pb is typically about 10% too narrow.", "With spin–orbit coupling a gap in r²SCAN+rVV10 is usually too narrow, so it needn't be nearer the real one than the gap without."], "caution": "Some of these results are doubtful; see the notes after them.", "structure": {"cell": {"a": 6.992, "b": 4.652, "c": 8.087, "beta": 90.17}, "sites": [["Sr", "1a", 0, 0, 0], ["Pb", "1f", 0, 0.5, 0.5], ["I", "2m", 0.2616, 0, 0.3365], ["I", "2n", 0.2636, 0.5, 0.8302]], "relaxed_in": "r²SCAN+rVV10", "starting_structure": "a calculated one from the Alexandria database"}, "values": {"electron_mass_mₑ": 0.59, "electron_masses_by_direction_mₑ": {"along b": 0.26, "along c": 1.0, "along a": 4.2}, "electron_mass_within_layers_mₑ": 0.41, "electron_density_of_states_mass_mₑ": 1.2, "effective_density_of_conduction_states_at_300_K_per_cm3": 3.4e+19, "conduction_bottom_at": "Γ", "distance_to_the_next_conduction_band_eV": 0.53, "hole_mass_mₑ": 1.2, "hole_masses_by_direction_mₑ": {"at 15° from [101]": 0.54, "at 23° from [10−1]": 2.8, "along b": 4.2}, "hole_mass_within_layers_mₑ": 1.1, "hole_density_of_states_mass_mₑ": 2.6, "effective_density_of_valence_states_at_300_K_per_cm3": 1.1e+20, "valence_top_at": "zone-boundary point k = (0.5, 0.5, 0)", "distance_to_the_next_valence_band_eV": 0.31}, "ground_state": {"method": "r²SCAN+rVV10", "program": "dft", "energy_above_hull_meV_per_atom": 7, "magnetic_order": "none"}, "notes_on_the_results": {"notes": ["With spin–orbit coupling the conduction bottom is at a point near k = (0.21, 0, 0.08), so the electrons' masses may differ from these."]}, "run_times": {"this_property": ["r²SCAN+rVV10 single point with band energies, 2 runs (6 atoms, 48 k-points): 7 s (bands at 1 k-point) and 15 s (bands at 64 k-points) on 4 vCPUs (AMD EPYC).", "r²SCAN+rVV10 single point with band energies, 5 runs (6 atoms, 48 k-points): from 4 s (bands at 123 k-points) to 23 s (bands at 320 k-points) on 16 vCPUs, summing to 67 s.", "BoltzTraP2, band interpolation and Boltzmann transport (6 atoms, 3 bands, 700 irreducible k-points): 23 s on 4 vCPUs (Intel Xeon).", "Together these used 21 vCPU-minutes."]}}